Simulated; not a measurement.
{"formula": "Ca2MnAl2Si4BO16", "space_group": "P-1", "property": "relaxed structure and formation energy", "method": {"name": "r²SCAN+U (U = 1.7 eV on Mn)", "program": "dft", "known_error": "On oxides and halides with a U in our tests, it missed measured formation enthalpies by 0.03 eV per atom and volumes by 1% on average. Its competing phases and elements may have used any of our builds. Put on one zero, their energies agreed within 0.13 meV per atom in nine of ten, but about one magnetic run in fifty ended in another state."}, "notes": ["A learned potential took the relaxation's first steps, and DFT finished it. No distortion of lower symmetry was looked for, except any that an order of spins or orbitals brings, so the crystal may be unstable against one.", "The hull is built from a list of measured and predicted phases of these elements, in the same method. Most of those were relaxed by a learned potential and then loosely by DFT, which in a few left the potential's cell as it was.", "The energies of the metals with a U, and of O₂, F₂ and Cl₂, each have a shift that is fitted to measured formation enthalpies.", "A label such as Ca1 counts that element's sites, in the structure's order.", "Our list of phases has no other structure of this formula, so none was compared.", "Its gap is called direct or indirect in the zone of the magnetic cell, which is twice as large as the crystal's primitive cell and folds its bands.", "In our tests on oxides, the gap in r²SCAN with a U missed measured ones by 0.5 eV on average, and was about as often too wide as too narrow.", "r²SCAN+U can choose the wrong magnetic order, or give one to a crystal that really has none."], "caution": "Some of these results are doubtful; see the notes after them.", "values": {"formation_energy_eV_per_atom": -3.067, "energy_above_hull_meV_per_atom": 77, "band_gap_eV": 0.26, "gap_is_direct": true, "least_direct_gap_eV": 0.26, "density_g_per_cm3": 3.3, "volume_Å3_per_atom": 11.0, "magnetic_order": "antiferromagnetic", "kind_of_order_is_decided_in_this_method": true, "net_moment_μB_per_formula_unit": 0.0, "dimensions_of_bonding": 3, "is_polar": false, "nearest_neighbours_Å": {"B–O": 1.43, "Si–O": 1.59, "Al–O": 1.84, "Mn–O": 2.03, "Ca–O": 2.26}, "neighbours": {"Ca1": "7 O at 2.26 to 2.79 Å [1 more O at 3.08 Å]", "Ca2": "7 O at 2.29 to 2.86 Å [1 more O at 3.35 Å]", "Mn": "6 O (5 at 2.03 to 2.36 and 1 at 2.69 Å) [MnO₆ octahedron, uneven bonds, angles 63 to 117°]", "Al1 and Al2": "6 O at 1.84 to 2.01 Å [AlO₆ octahedron, angles 78 to 99°]", "Si1, Si2, Si3 and Si4": "4 O at 1.59 to 1.66 Å [SiO₄ tetrahedron, angles 100 to 116°]", "B": "4 O at 1.43 to 1.52 Å", "O1, O9 and O15": "1 Si at 1.60 to 1.63 Å, 1 Al at 1.84 to 1.91 Å (Si–O–Al 123 to 132°) and 1 Ca at 2.26 to 2.31 Å", "O2": "1 Si at 1.62 Å, 1 Al at 1.88 Å (Si–O–Al 131°) and 1 Mn at 2.13 Å", "O3": "2 Al at 1.90 and 1.93 Å (100° apart) and 1 Ca at 2.60 Å", "O4": "1 Si at 1.63 Å, 1 Al at 1.91 Å (Si–O–Al 124°) and 2 Ca at 2.38 and 2.47 Å", "O5 and O13": "2 Si at 1.63 to 1.66 Å (140 to 143° apart) and 1 Ca at 2.79 to 2.86 Å", "O6": "1 Si at 1.63 Å, 1 Al at 1.86 Å (Si–O–Al 128°), 1 Ca at 2.38 Å and 1 Mn at 2.69 Å", "O7 and O8": "1 Si at 1.59 to 1.61 Å, 1 Mn at 2.03 to 2.10 Å and 1 Ca at 2.27 to 2.33 Å", "O10": "1 B at 1.43 Å, 2 Al at 1.88 and 2.01 Å and 1 Ca at 2.61 Å", "O11": "1 B at 1.52 Å, 1 Si at 1.66 Å (B–O–Si 132°), 1 Mn at 2.36 Å and 1 Ca at 2.52 Å", "O12": "1 Si at 1.61 Å and 2 Al at 1.91 Å", "O14": "1 B at 1.48 Å, 1 Si at 1.65 Å (B–O–Si 119°) and 1 Ca at 2.45 Å", "O16": "1 B at 1.49 Å, 1 Si at 1.64 Å (B–O–Si 134°) and 1 Mn at 2.18 Å"}, "shortest_distances_of_other_pairs_Å": {"Al–Al": 2.83, "Mn–B": 2.84, "Si–Si": 3.08, "Ca–B": 3.08, "Al–Si": 3.1, "Mn–Si": 3.16, "Mn–Al": 3.24, "Ca–Si": 3.26, "Ca–Al": 3.3, "Ca–Mn": 3.45, "Ca–Ca": 3.71}, "lowest_mixture_of_other_formulas": [{"formula": "Ca3Al2Si3O12", "space_group": "Ia-3d", "share_of_atoms": 0.385, "formation_energy_eV_per_atom": -3.401, "structure_is_from": "the Materials Project"}, {"formula": "MnAlSiO5", "space_group": "Pnnm", "share_of_atoms": 0.308, "formation_energy_eV_per_atom": -2.88, "structure_is_from": "the Materials Project"}, {"formula": "CaSi2B2O8", "space_group": "Pnma", "share_of_atoms": 0.25, "formation_energy_eV_per_atom": -3.079, "structure_is_from": "the Materials Project"}, {"formula": "SiO2", "space_group": "P3_221", "share_of_atoms": 0.058, "formation_energy_eV_per_atom": -3.12, "structure_is_from": "the Materials Project"}], "energy_above_that_mixture_meV_per_atom": 77}, "structure": {"cell": {"a": 7.167, "b": 8.994, "c": 9.205, "alpha": 88.15, "beta": 76.69, "gamma": 82}, "sites": [["Ca", "2i", 0.1863, 0.4227, 0.1025], ["Ca", "2i", 0.245, 0.8894, 0.6605], ["Mn", "2i", 0.2277, 0.6132, 0.4135], ["Al", "2i", 0.0519, 0.2417, 0.7999], ["Al", "2i", 0.353, 0.076, 0.9351], ["Si", "2i", 0.2173, 0.2636, 0.4497], ["Si", "2i", 0.2183, 0.9765, 0.2765], ["Si", "2i", 0.3006, 0.507, 0.7489], ["Si", "2i", 0.3587, 0.7318, 0.9826], ["B", "2i", 0.4644, 0.2111, 0.6333], ["O", "2i", 0.0203, 0.9357, 0.2467], ["O", "2i", 0.0619, 0.3111, 0.6041], ["O", "2i", 0.1003, 0.1848, 0.993], ["O", "2i", 0.1225, 0.4276, 0.8501], ["O", "2i", 0.1369, 0.1299, 0.3745], ["O", "2i", 0.2071, 0.6812, 0.1309], ["O", "2i", 0.2273, 0.6342, 0.6405], ["O", "2i", 0.2375, 0.4018, 0.3374], ["O", "2i", 0.2849, 0.8841, 0.9002], ["O", "2i", 0.3276, 0.1423, 0.7444], ["O", "2i", 0.3246, 0.8551, 0.3815], ["O", "2i", 0.3794, 0.0032, 0.1273], ["O", "2i", 0.3924, 0.5844, 0.8712], ["O", "2i", 0.4255, 0.1881, 0.4848], ["O", "2i", 0.4338, 0.2558, 0.9819], ["O", "2i", 0.4631, 0.3747, 0.6583]], "relaxed_in": "r²SCAN+U (U = 1.7 eV on Mn)", "before_relaxation": {"source": "a calculated one from the Materials Project", "space_group": "P-1", "cell": {"a": 7.235, "b": 9.057, "c": 9.262, "alpha": 88.1, "beta": 76.96, "gamma": 81.87}, "sites": [["Ca", "2i", 0.1826, 0.4152, 0.0972], ["Ca", "2i", 0.2445, 0.8938, 0.6592], ["Mn", "2i", 0.2337, 0.6109, 0.4032], ["Al", "2i", 0.049, 0.2433, 0.8061], ["Al", "2i", 0.3469, 0.0792, 0.9381], ["Si", "2i", 0.2104, 0.2612, 0.4511], ["Si", "2i", 0.2209, 0.9735, 0.2752], ["Si", "2i", 0.2966, 0.5125, 0.7434], ["Si", "2i", 0.3575, 0.7317, 0.9795], ["B", "2i", 0.46, 0.2137, 0.6335], ["O", "2i", 0.0234, 0.9319, 0.2463], ["O", "2i", 0.0551, 0.3126, 0.6048], ["O", "2i", 0.1027, 0.1882, 0.9915], ["O", "2i", 0.1208, 0.434, 0.8457], ["O", "2i", 0.1343, 0.1237, 0.3784], ["O", "2i", 0.2095, 0.6755, 0.1274], ["O", "2i", 0.2259, 0.6384, 0.6324], ["O", "2i", 0.2304, 0.3989, 0.3363], ["O", "2i", 0.2842, 0.8859, 0.8984], ["O", "2i", 0.3256, 0.146, 0.7447], ["O", "2i", 0.3292, 0.8505, 0.3796], ["O", "2i", 0.3814, 0.0037, 0.128], ["O", "2i", 0.3936, 0.5894, 0.8624], ["O", "2i", 0.4202, 0.1881, 0.4861], ["O", "2i", 0.4377, 0.2563, 0.9817], ["O", "2i", 0.4606, 0.3787, 0.6546]]}}, "notes_on_the_results": {"notes": ["Its formula gives only the ratio of its atoms. Judged by their distances, some form B2Si8O30 groups.", "Through its 7 O, Ca1 shares edges with 1 Ca, 1 Mn, 3 Al and 2 Si, and corners with 3 Si. Through its 7 O, Ca2 shares edges with 1 Mn, 2 Al, 1 Si and 1 B, and corners with 5 Si and 1 B. Through its 6 O, Mn shares edges with 2 Ca, 1 Al and 1 B, and corners with 6 Si. Through its 6 O, Al1 shares edges with 3 Ca, 1 Mn and 1 Al, and corners with 4 Si and 1 B. Through its 6 O, Al2 shares edges with 2 Ca and 2 Al, and corners with 4 Si and 1 B. Through its 4 O, each Si shares an edge with 0 to 1 Ca, and corners with 1 to 3 Ca, 1 to 2 Mn, 1 to 3 Al, 1 Si (Si–O–Si 140 to 143°) and 0 to 1 B. Through its 4 O, B shares edges with 1 Ca and 1 Mn, and corners with 1 Ca, 2 Al and 3 Si.", "The formation energy is relative to fcc Ca, Mn's fitted energy, fcc Al, diamond Si, α-rhombohedral B and O₂'s fitted energy.", "The relaxed crystal is itself among the listed phases, one from the Materials Project, and the Materials Project or the COD lists a sample in its space group.", "Occupations of the d shells' natural orbitals, out of 1 for each spin, with U = 1.7 eV on Mn: Mn, majority 1.00 × 2, 0.99 × 2, 0.98 and minority 0.09, 0.07, 0.03 × 2, 0.02.", "The electrons with a U may settle in several states, and this is the lowest that a search found in this cell."]}, "run_times": {"relaxation_and_ground_state": ["The learned potential PET-OMat, first guess at the structure, which DFT may not use (52 atoms): 13 s on 4 vCPUs (Intel Xeon).", "r²SCAN+U single point, 29 runs (spin-polarised): from 22 s (104 atoms, 6 k-points, light settings) to 2.6 min (104 atoms, 40 k-points) on 16 vCPUs, summing to 23 min.", "r²SCAN+U search for the lowest filling of the orbitals, 2 runs (spin-polarised, light settings): 58 s (104 atoms, 4 k-points) and 68 s (52 atoms, 6 k-points) on 16 vCPUs (AMD EPYC).", "r²SCAN+U relaxation, 2 runs (spin-polarised): 1.9 min (104 atoms, 18 k-points, 6 steps) and 5.0 min (52 atoms, 72 k-points, 13 steps) on 16 vCPUs (AMD EPYC).", "r²SCAN+U single point with band energies, 2 runs (104 atoms, 40 k-points, spin-polarised): 4.1 min (bands at 46 k-points) and 6.9 min (bands at 108 k-points) on 16 vCPUs (AMD EPYC).", "Together these used 12 vCPU-hours."]}}